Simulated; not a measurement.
{"material": "amorphous Ge₄₄Te₄₅Se₁₁", "nominal_atomic_percent": {"Ge": 44.0, "Se": 11.0, "Te": 45.0}, "how_its_cells_were_made": "A learned potential (a NEP) cooled 6 melts of about 100 atoms (starting temperature 1200 K) at 0.7 to 2.1 K/ps, under 0.3 GPa, and another, PET-MAD, annealed them. VASP, in r²SCAN+rVV10 without spin, then relaxed each glass's atoms and volume at 0 K. The melts were cooled under a load, which was chosen to bring six trial glasses near their measured densities. So fast a quench leaves more disorder than a real glass has, and the composition may really crystallise or unmix.", "cell": "Number 4 of 6. One cell's values scatter about the glass's.", "atoms_in_the_cell": {"Ge": 44, "Se": 11, "Te": 45}, "structure": {"method": "A learned potential's quench, last relaxed in r²SCAN+rVV10 by our DFT code.", "cubic_cell_side_angstrom": 14.542, "positions_angstrom": {"Ge": [[3.99, 3.52, 7.07], [3.79, 10.26, 14.0], [7.57, 10.12, 13.88], [8.11, 6.68, 2.54], [6.59, 12.56, 5.27], [0.33, 13.27, 2.76], [9.52, 0.95, 6.93], [13.89, 10.09, 5.2], [9.36, 0.2, 14.05], [6.54, 3.55, 0.95], [1.07, 6.02, 6.45], [2.27, 3.07, 8.8], [1.45, 4.33, 4.6], [8.9, 1.85, 9.83], [14.02, 2.24, 2.06], [1.41, 4.75, 0.22], [7.51, 12.8, 11.32], [6.16, 6.88, 13.17], [9.46, 5.11, 8.84], [4.33, 3.87, 12.25], [8.05, 9.33, 3.02], [12.08, 12.68, 12.72], [10.61, 12.64, 5.15], [14.45, 13.02, 11.65], [8.33, 9.57, 6.72], [1.89, 1.25, 13.51], [9.03, 3.95, 4.78], [10.88, 7.25, 11.73], [10.86, 0.41, 10.46], [0.23, 0.65, 10.58], [13.68, 10.08, 9.31], [8.03, 0.84, 2.91], [0.03, 7.88, 11.86], [13.06, 6.17, 8.79], [11.06, 7.37, 5.53], [4.39, 12.75, 13.69], [3.49, 9.8, 3.12], [0.89, 7.47, 14.26], [13.39, 5.95, 2.44], [7.05, 5.43, 8.28], [8.47, 3.77, 13.83], [5.16, 10.03, 10.65], [2.7, 12.67, 5.28], [4.96, 6.76, 9.19]], "Se": [[13.91, 3.15, 4.27], [7.14, 12.45, 13.84], [11.57, 0.67, 12.81], [11.2, 0.45, 5.25], [6.58, 4.83, 2.99], [9.92, 9.49, 4.68], [4.11, 1.52, 12.62], [13.48, 7.79, 4.78], [2.26, 0.75, 9.29], [0.19, 2.34, 12.28], [12.97, 0.17, 1.94]], "Te": [[13.13, 5.65, 11.49], [1.98, 10.06, 5.67], [6.18, 9.77, 4.96], [1.42, 13.24, 13.82], [10.2, 3.92, 11.05], [7.54, 0.94, 11.96], [12.32, 10.86, 7.21], [12.95, 11.31, 3.13], [7.31, 1.53, 5.35], [9.81, 2.23, 1.5], [0.66, 7.9, 9.15], [1.76, 6.03, 2.59], [6.2, 2.88, 8.27], [1.58, 9.88, 0.82], [4.54, 12.57, 10.96], [5.12, 9.35, 8.2], [10.48, 12.33, 10.57], [1.16, 11.6, 9.87], [3.47, 8.59, 12.01], [3.83, 6.1, 6.77], [12.48, 9.59, 11.7], [4.42, 5.01, 0.06], [13.11, 4.06, 0.44], [12.93, 7.75, 0.42], [0.57, 14.05, 5.37], [2.49, 4.88, 10.71], [8.55, 12.74, 2.94], [5.69, 9.08, 0.92], [10.02, 9.76, 0.26], [3.47, 2.62, 4.71], [8.65, 6.45, 14.49], [7.6, 9.22, 11.41], [14.54, 3.9, 7.86], [5.81, 1.08, 1.52], [2.06, 2.05, 1.47], [12.88, 0.83, 8.86], [7.69, 6.09, 5.87], [8.48, 12.38, 7.22], [10.74, 12.36, 0.81], [10.69, 3.68, 6.98], [6.72, 4.59, 11.54], [4.56, 13.22, 6.97], [10.6, 5.92, 3.27], [10.37, 7.57, 9.07], [3.91, 12.46, 2.91]]}}, "density": {"method": "The volume that VASP's r²SCAN+rVV10 gave after the learned potential's quench.", "known_error": "It was about 4% under the measured density in 32 chalcogenide glasses and films.", "g_per_cm3": 5.29}, "thermal_conductivity": {"method": "Calculated by the harmonic theory of Allen and Feldman, in r²SCAN+rVV10 without spin, by our plane-wave PAW DFT code. That relaxed the cell's atoms again at its volume, to 0.003 eV/Å, and found its force constants by perturbation theory, at 300 eV and Γ. They were interpolated to 4×4×4 wavevectors. The long-ranged forces of the Born charges are left out in this cell, and the levels there are smeared by 0.05 eV. A mode's diffusivity sums its couplings to the others by the heat flux, and we gave that sum's delta function a Gaussian's standard deviation of 0.33 meV, which is four spacings of the lower half of the modes. The modes have Bose–Einstein statistics, and the structure is frozen at every temperature. Anharmonicity, the long free paths of sound waves, any electrons' heat and a film's interfaces are left out.", "known_error": "It usually reads low, and it failed its check on changes. For about 35 chalcogenide glasses and films at room temperature, it gave a median of about 0.75 of the measured value, and 0.6 to 1.15 for eight in ten. Most bulk selenides read about 0.7, as did Ge₂Sb₂Te₅, the best-measured film, while one laboratory's films and two Te-rich glasses mostly read high. It followed the changes among bulk Ge–Ga–Se glasses, but among like tellurides it did worse than assuming none. Other temperatures are unchecked, and many such glasses soften or crystallise below 600 K.", "at_300_k_w_per_m_k": 0.152, "along_x_y_and_z_at_300_k_w_per_m_k": [0.155, 0.157, 0.144], "by_temperature_w_per_m_k": {"100 K": 0.141, "150 K": 0.148, "200 K": 0.15, "250 K": 0.151, "300 K": 0.152, "400 K": 0.153, "500 K": 0.153, "600 K": 0.153}, "notes_on_the_results": {"cautions": ["Its response to a field was very uneven, or off by over 10% by the program's estimate, so it was run again without the field."]}}, "notes_on_the_results": {"remarks": ["2 of the 6 melts showed Bragg peaks at first, and ended amorphous only when cooled again, faster."]}, "run_times": ["r²SCAN+rVV10 relaxation, perturbation theory with a field and Allen–Feldman sums in our DFT code (100 atoms): 927 s on 16 vCPUs (AMD EPYC).", "r²SCAN+rVV10 relaxation, perturbation theory and Allen–Feldman sums in our DFT code (100 atoms): 939 s on 16 vCPUs (AMD EPYC)."]}